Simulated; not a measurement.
{"formula": "Sr2NpTiO6", "space_group": "C2/m", "property": "band gap", "method": {"name": "HSE06, without phonons or spin–orbit coupling", "program": "dft", "known_error": "We have no test on such magnets, and in our tests on four magnetic dioxides of actinides HSE06 missed the measured gap by 0.3 eV on average."}, "notes": ["Whether the gap is direct is judged in the zone of the magnetic cell, which is twice as large as the crystal's primitive cell and folds its bands.", "Spin–orbit coupling, which is left out, splits a partly filled f shell, and may change this gap markedly.", "The remaining notes are on the crystal's structure and ground state.", "A partly filled 5f shell has several states in r²SCAN, and a calculation can end in one that is up to 0.1 eV per atom above the lowest, with another gap and another ranking of the magnetic orders. An order of the 5f electrons can distort a crystal far more here than it really does: in our tests it strained a cubic one by 3.5%.", "The ground state's moments on neptunium are the spins alone, without the orbital moments that spin–orbit coupling brings. The real moments on neptunium, and their order, may be quite different, or they may vanish.", "r²SCAN puts the filled 5f levels of neptunium too high and the empty ones too low, so the real gap may be much wider than r²SCAN's, as it was by 1.5 to 2 eV in our tests of three dioxides.", "r²SCAN can choose the wrong magnetic order, or give one to a crystal that really has none."], "values": {"band_gap_eV": 2.92, "gap_type": "direct", "least_direct_gap_eV": 2.92, "band_gap_with_spin_orbit_eV": null}, "structure": {"cell": {"a": 9.98, "b": 5.8, "c": 5.855, "beta": 125.01}, "sites": [["Sr", "4i", 0.2472, 0, 0.7357], ["Np", "2a", 0, 0, 0], ["Ti", "2d", 0, 0.5, 0.5], ["O", "4i", 0.2654, 0, 0.1825], ["O", "8j", 0.0462, 0.2619, 0.3126]], "relaxed_in": "r²SCAN", "starting_structure": "a calculated one from the Open Quantum Materials Database"}, "ground_state": {"method": "r²SCAN", "program": "dft", "energy_above_hull_meV_per_atom": 53, "band_gap_eV": 1.36, "band_gap_with_spin_orbit_eV": 1.2, "magnetic_order": "antiferromagnetic"}, "notes_on_the_results": {"notes": ["HSE06 with spin–orbit coupling isn't set up here for magnets. The change that the coupling makes in r²SCAN would leave a gap of 2.76 eV, but what it does to this partly filled shell there needn't hold in HSE06.", "The remaining notes are on the crystal's structure and ground state.", "The crystal's relaxation began in space group P-1 with 10 atoms in the primitive cell, and ended within 0.03 Å of the higher symmetry of space group C2/m.", "A run with spin–orbit coupling can settle in several states, so it was started both afresh and from the saved density of a run without the coupling. The start from the density gives the values with the coupling, since it ended 124 meV per Np atom below the fresh start, which had a gap of 1.01 eV. These starts can't rule out a still lower state. Each run that read the density was on the DFT code, and its time includes a repeat of the run that saved it."]}, "run_times": {"this_property": ["HSE06 single point with band energies, 2 runs (20 atoms, 24 k-points, bands at 7 k-points, spin-polarised): 12 min each on 16 vCPUs (Intel Xeon).", "PBEsol+U single point, 2 runs (20 atoms, 12 k-points, spin-polarised): 26 to 89 s each on 4 vCPUs (Intel Xeon).", "PBEsol+U single point (20 atoms, 12 k-points, spin-polarised): 16 s on 16 vCPUs (AMD EPYC).", "PBEsol+U search for the lowest filling of the orbitals (20 atoms, 12 k-points, spin-polarised, light settings): 3.5 min on 4 vCPUs (Intel Xeon).", "Together these used 6.9 vCPU-hours."]}}